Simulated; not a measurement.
{"formula": "ZnGeO3", "space_group": "R3c", "property": "point defect", "of": {"defect": "N on O's site"}, "method": {"name": "HSE06 supercell at one k-point, with the atoms held where r²SCAN left them after a search in PBEsol, and corrected for its size", "program": "VASP 6.6.1, with our DFT code for the band gap and the permittivities, and pydefect 0.10.1 for the correction"}, "notes": ["Charges from +1 to −1 were calculated, in a supercell of 80 atoms whose images lie 10.0 Å apart. There, at one mean-value k-point, away from Γ, VASP relaxed nine defect structures with PBEsol, and then, with r²SCAN, the best at each charge that the defect held. A relaxation stops, often at its first step in the second functional, once it is predicted to gain under 4 meV more in the first or 8 meV in the second, and that gain is counted. One that runs out of steps may have up to 50 meV left. The size correction (after Kumagai and Oba) uses a static permittivity of 14 to 26 by axis.", "Each charge's spin was chosen at a k-point that splits degenerate levels, and in PBEsol unless another came close there, so a higher one may be the true one. Only the nearest neighbours are listed, so longer bonds may be left out.", "The remaining notes are on the crystal's structure and ground state.", "The gap of an oxide of Zn, Cd, In or tetravalent Sn in r²SCAN is often half the real one."], "caution": "Some of these results are doubtful; see the notes after them.", "values": {"host_band_gap_eV": 3.68, "stable_charges": [1, 0, -1], "transition_levels": [{"charges": "+1/0", "above_valence_band_eV": 0.72, "below_conduction_band_eV": 2.95}, {"charges": "0/-1", "above_valence_band_eV": 2.06, "below_conduction_band_eV": 1.62}]}, "structure": {"cell": {"a": 5.016, "c": 13.051}, "sites": [["Zn", "6a", 0, 0, 0], ["Ge", "6a", 0, 0, 0.2238], ["O", "18b", 0.0542, 0.345, 0.2967]], "relaxed_in": "r²SCAN", "starting_structure": "a calculated one from the Open Quantum Materials Database"}, "ground_state": {"method": "r²SCAN", "program": "our DFT code", "energy_above_hull_meV_per_atom": 81, "magnetic_order": "none"}, "notes_on_the_results": {"notes": ["VASP then ran HSE06 on three of the defect's structures and on the perfect cell, with the atoms held. Those are the states that were stable in r²SCAN or might become so, and the hybrid hasn't tested any other charge. The valence-band top is the perfect cell's highest level, moved by r²SCAN's step from its k-point to the true top, and the gap of 3.7 eV is HSE06's by our DFT code.", "As the Fermi level rises through the gap, the defect's charge goes from +1 to 0, then −1. (+1/0) lies 0.72 eV above the valence-band top and 2.95 eV below the conduction-band bottom. (0/−1) lies 2.06 eV above the valence-band top and 1.62 eV below the conduction-band bottom.", "Counting from the valence-band top, the study from r²SCAN's energies, in the same gap, has (+1/0) at 1.04 eV; (0/−1) at 2.24 eV.", "At a charge of −1, it has 2 Ge at 1.84 to 1.88 Å and 2 Zn at 1.92 to 2.09 Å, where O had 2 Ge at 1.87 to 1.95 Å and 2 Zn at 1.97 to 2.28 Å. At a charge of 0, with one unpaired electron and 72% of the atoms' spin on one N, it has 2 Ge at 1.93 to 1.97 Å and 2 Zn at 1.94 to 2.29 Å, where O had 2 Ge at 1.87 to 1.95 Å and 2 Zn at 1.97 to 2.28 Å. At a charge of +1, with two unpaired electrons and 62% of the atoms' spin on one N, it has 2 Ge at 1.97 to 2.03 Å and 2 Zn at 2.03 to 2.37 Å, where O had 2 Ge at 1.87 to 1.95 Å and 2 Zn at 1.97 to 2.28 Å.", "HSE06 often makes so wide a gap too narrow, by a few tenths of an eV or, in the widest, by over 2 eV, so levels may lie further from one edge or both than is given, and one just inside the true gap may be missed.", "The remaining notes are on the crystal's structure and ground state.", "Another structure of this formula, one from the Materials Project in space group R-3, lies 65 meV per atom below the crystal."], "on_the_method": {"known_error": "Only two deep acceptors' levels were checked, which were 0.06 and 0.13 eV deeper than measured."}}, "run_times": {"this_property": ["Our DFT code, r²SCAN single point (10 atoms, 98 k-points): 5 s on 4 vCPUs (Intel Xeon 6975P-C).", "Our DFT code, HSE06 single point (10 atoms, 98 k-points): 15 s on 16 vCPUs (AMD EPYC).", "Our DFT code, r²SCAN single point with band energies (10 atoms, 6×6×6 k-mesh, bands at 4 k-points): 7 s on 4 vCPUs (AMD EPYC).", "Our DFT code, r²SCAN DFPT Γ-point phonons, permittivity and Born charges with their ground state (10 atoms, 162 k-points, further k-points of its own for the field's response): 2.2 min on 4 vCPUs (AMD EPYC 7R43).", "pydefect, finite-size charge corrections, 11 runs: 2 s each on 4 vCPUs, summing to 22 s.", "Its runs, timed or not, include those on the perfect crystal, and the semilocal search for the defect's structures."]}}